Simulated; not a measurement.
{"formula": "CsScSiS4", "space_group": "P2_1/m", "property": "relaxed structure and formation energy", "method": {"name": "r²SCAN+rVV10", "program": "dft"}, "notes": ["A learned potential took the relaxation's first steps, and DFT finished it. No distortion of lower symmetry was looked for, except any that an order of spins or orbitals brings, so the crystal may be unstable against one.", "The hull is built from a list of measured and predicted phases of these elements, in the same method. Most of those were relaxed by a learned potential and then loosely by DFT, which in a few left the potential's cell as it was.", "In our tests the cohesive energies of 22 transition metals missed by 0.4 eV per atom on average, and a compound carries its elements' errors in proportion.", "A label such as S1 counts that element's sites, in the structure's order.", "The formation energy is relative to bcc Cs, hcp Sc (ferromagnetic in r²SCAN+rVV10, unlike the real metal; the moments lower that metal by about 40 meV per Sc atom), diamond Si and orthorhombic S₈.", "Our list of phases has no other structure of this formula, so none was compared.", "The gap in r²SCAN+rVV10 is typically 20 to 30% too narrow, by our tests."], "structure": {"cell": {"a": 6.105, "b": 6.606, "c": 9.243, "beta": 109.57}, "sites": [["Cs", "2e", 0.2463, 0.25, 0.4442], ["Sc", "2e", 0.2795, 0.25, 0.9558], ["Si", "2e", 0.7244, 0.25, 0.8469], ["S", "2e", 0.9196, 0.25, 0.6986], ["S", "2e", 0.9561, 0.25, 0.0722], ["S", "4f", 0.488, 0.0015, 0.8142]], "relaxed_in": "r²SCAN+rVV10", "before_relaxation": {"source": "a calculated one from the Alexandria database", "space_group": "P2_1/m", "cell": {"a": 6.193, "b": 6.714, "c": 9.395, "beta": 108.99}, "sites": [["Cs", "2e", 0.2407, 0.25, 0.4418], ["Sc", "2e", 0.2827, 0.25, 0.9567], ["Si", "2e", 0.7315, 0.25, 0.8514], ["S", "2e", 0.9278, 0.25, 0.705], ["S", "2e", 0.9615, 0.25, 0.0721], ["S", "4f", 0.4955, 0.0049, 0.8186]]}}, "values": {"formation_energy_eV_per_atom": -1.553, "energy_above_hull_meV_per_atom": 15, "cohesive_energy_eV_per_atom": 4.71, "band_gap_eV": 2.25, "gap_is_direct": false, "least_direct_gap_eV": 2.29, "density_g_per_cm3": 3.16, "volume_Å3_per_atom": 25.09, "magnetic_order": "none", "dimensions_of_bonding": 3, "is_polar": false, "nearest_neighbours_Å": {"Si–S": 2.09, "Sc–S": 2.55, "Cs–S": 3.3}, "neighbours": {"Cs": "9 S at 3.30 to 3.99 Å and 1 Si at 3.88 Å [2 more S at 4.62 Å]", "Sc": "8 S (6 at 2.55 to 2.70 and 2 at 3.58 Å) and 2 Si at 3.20 Å [1 more S at 3.90 Å]", "Si": "4 S (1 at 2.09, 1 at 2.10 and 2 at 2.14 Å) [SiS₄ tetrahedron, angles 100 to 114°]", "S1": "1 Si at 2.10 Å, 1 Sc at 2.64 Å (Si–S–Sc 84°) and 4 Cs (1 at 3.56, 2 at 3.58 and 1 at 3.99 Å)", "S2": "1 Si at 2.09 Å, 3 Sc (1 at 2.55 and 2 at 3.58 Å) and 1 Cs at 3.30 Å", "S3": "1 Si at 2.14 Å, 2 Sc at 2.67 and 2.70 Å and 2 Cs at 3.63 and 3.70 Å"}, "lowest_mixture_of_other_formulas": [{"formula": "Cs2Si2S5", "space_group": "C2/c", "share_of_atoms": 0.551, "formation_energy_eV_per_atom": -1.208, "structure_is_by_analogy": true}, {"formula": "CsSc7S11", "space_group": "Cmce", "share_of_atoms": 0.388, "formation_energy_eV_per_atom": -2.207, "structure_is_by_analogy": true}, {"formula": "SiS2", "space_group": "P2_1/c", "share_of_atoms": 0.061, "formation_energy_eV_per_atom": -0.753, "structure_is_from": "the Materials Project"}], "energy_above_that_mixture_meV_per_atom": 15}, "notes_on_the_results": {"notes": ["Through its 8 S, Sc shares edges with 4 Sc and 4 Si, and corners with 2 Sc. Through its 4 S, Si shares edges with 4 Sc. That count leaves out Cs.", "The SiS₂ in the mixture lies 7 meV per atom below a measured form, which is in space group Ibam (COD 1010272).", "No moments survive from a start with parallel spins.", "The band gap is indirect, from a point near k = (0.22, 0, −0.16) to the zone-boundary point k = (0.5, 0, −0.5). The least direct gap lies at the zone-boundary point k = (0.5, 0, −0.5). Here k is in the reciprocal axes of the conventional cell."], "on_the_method": {"known_error": "On compounds with a large volume per atom in our tests, it missed measured formation enthalpies by 0.06 eV per atom and volumes by 1.7% on average. Its competing phases and elements may have used any of our builds. Put on one zero, their energies agreed within 0.13 meV per atom in nine of ten, but about one magnetic run in fifty ended in another state."}}, "run_times": {"relaxation_and_ground_state": ["The learned potential PET-MAD, first guess at the structure, which DFT may not use (14 atoms): 12 s on 4 vCPUs (Intel Xeon).", "r²SCAN+rVV10 single point (14 atoms, 24 k-points, spin-polarised): 15 s on 4 vCPUs (Intel Xeon).", "r²SCAN+rVV10 single point (14 atoms, 120 k-points): 12 s on 16 vCPUs (Intel Xeon).", "r²SCAN+rVV10 relaxation (14 atoms, 24 k-points, 6 steps): 9 s on 16 vCPUs (Intel Xeon).", "r²SCAN+rVV10 single point with band energies, 2 runs (14 atoms, 24 k-points): 7 s (bands at 26 k-points) and 8 s (bands at 77 k-points) on 16 vCPUs (Intel Xeon).", "Together these used 11 vCPU-minutes."]}}